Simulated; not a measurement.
{"formula": "YI3", "space_group": "R-3", "property": "phonon spectrum", "method": {"name": "harmonic phonons by finite displacements in r²SCAN+rVV10", "program": "The DFT code for the forces and phonopy 4.13 for the interpolation, with our own scripts for the force constants and sums", "known_error": "In our tests of r²SCAN on insulators without moments, the highest optical frequency at Γ, without any longitudinal shift, was typically 1.3% from the measured one (91 crystals) and the entropy at 298 K 1.2% (62), with nine in ten within about 6 and 4%, but one soft polar mode was 30% too low."}, "notes": ["The force constants are from frozen waves at 4 distinct wavevectors, on a superlattice that is at least 14 Å across.", "The LO–TO splitting is from Born charges and ε∞ found by perturbation theory with r²SCAN.", "The optical frequencies at Γ are without the shift of the longitudinal modes.", "The sums over the modes are given whether or not the crystal survives to each temperature, and leave out anharmonicity and thermal expansion.", "An instability between the calculated wavevectors could be missed, as could a weak one to a uniform strain.", "The Debye temperature is that of a Debye spectrum with the same mean frequency, and can lie far from the usual one, which rests on the sound waves.", "The dispersion's lines are in the reciprocal axes of the conventional cell, and run from Γ up to the wave that doubles the primitive cell. A point with * is interpolated, which is least sure for the lowest branches, and can make a real mode imaginary. At ζ = 0 the longitudinal modes have their shift for that direction.", "Wavevectors q are in the reciprocal axes of the conventional cell.", "The values leave out spin–orbit coupling.", "The remaining notes are on the crystal's structure and ground state.", "The gap of a halide in r²SCAN+rVV10 is typically 25 to 35% too narrow, by our tests.", "With spin–orbit coupling a gap in r²SCAN+rVV10 is usually too narrow, so it needn't be nearer the real one than the gap without."], "values": {"has_imaginary_modes": false, "highest_frequency_cm-1": 209, "optical_frequencies_at_gamma_cm-1": [38, 38, 46, 52, 55, 59, 59, 76, 76, 93, 93, 99, 99, 117, 117, 139, 148, 148, 174, 174, 192], "highest_longitudinal_frequency_at_gamma_cm-1": 209, "frequencies_at_zone_boundary_cm-1": {"q = (0, 0, 3/2)": [18, 18, 35, 39, 39, 43, 51, 54, 56, 56, 74, 74, 93, 93, 100, 100, 113, 117, 138, 148, 148, 175, 175, 209], "q = (1/2, 0, 1/2)": [24, 29, 32, 41, 42, 44, 50, 51, 53, 57, 67, 74, 94, 95, 102, 104, 115, 117, 135, 153, 164, 174, 187, 192], "q = (0, 1/2, 1)": [24, 32, 32, 42, 46, 49, 51, 51, 52, 55, 64, 73, 93, 95, 103, 103, 115, 116, 135, 154, 160, 178, 187, 190]}, "dispersion_cm-1": {"(ζ, 0, 0)": {"ζ = 0": [0, 0, 0, 38, 38, 46, 52, 55, 59, 61, 76, 76, 93, 93, 99, 102, 117, 117, 139, 148, 174, 174, 190, 192], "ζ = 3/8*": [20, 22, 36, 39, 44, 46, 47, 48, 55, 59, 66, 74, 94, 95, 102, 104, 116, 117, 136, 153, 165, 176, 187, 192], "ζ = 3/4*": [23, 27, 35, 40, 41, 44, 46, 51, 57, 60, 70, 75, 93, 95, 101, 103, 114, 117, 136, 150, 158, 178, 181, 197], "ζ = 9/8*": [17, 22, 30, 39, 40, 44, 50, 53, 57, 58, 73, 75, 93, 94, 100, 101, 114, 117, 138, 149, 152, 175, 177, 205], "ζ = 3/2": [24, 32, 32, 42, 46, 49, 51, 51, 52, 55, 64, 73, 93, 95, 103, 103, 115, 116, 135, 154, 160, 178, 187, 190]}, "(ζ, ζ, 0)": {"ζ = 0": [0, 0, 0, 38, 38, 46, 52, 55, 59, 61, 76, 76, 93, 93, 99, 102, 117, 117, 139, 148, 174, 174, 190, 192], "ζ = 1/6*": [17, 19, 33, 39, 40, 46, 46, 50, 56, 63, 68, 73, 92, 96, 101, 104, 117, 117, 137, 152, 166, 177, 186, 193], "ζ = 1/4*": [25, 27, 37, 39, 40, 45, 46, 49, 53, 63, 65, 72, 90, 98, 101, 106, 116, 117, 137, 153, 160, 178, 182, 195], "ζ = 1/3*": [31, 32, 38, 39, 42, 43, 45, 46, 56, 62, 65, 71, 89, 100, 101, 107, 115, 116, 138, 154, 156, 178, 182, 195], "ζ = 1/2": [24, 32, 32, 42, 46, 49, 51, 51, 52, 55, 64, 73, 93, 95, 103, 103, 115, 116, 135, 154, 160, 178, 187, 190]}, "(0, 0, ζ)": {"ζ = 0": [0, 0, 0, 38, 38, 46, 52, 55, 59, 59, 76, 76, 93, 93, 99, 99, 117, 117, 139, 148, 148, 174, 174, 209], "ζ = 3/8*": [7, 7, 13, 38, 38, 46, 52, 55, 59, 59, 76, 76, 93, 93, 100, 100, 117, 117, 139, 148, 148, 174, 174, 209], "ζ = 3/4*": [12, 12, 24, 39, 39, 44, 52, 54, 58, 58, 75, 75, 93, 93, 100, 100, 115, 117, 139, 148, 148, 174, 174, 209], "ζ = 9/8*": [17, 17, 32, 39, 39, 44, 51, 54, 56, 56, 75, 75, 93, 93, 100, 100, 114, 117, 138, 148, 148, 175, 175, 209], "ζ = 3/2": [18, 18, 35, 39, 39, 43, 51, 54, 56, 56, 74, 74, 93, 93, 100, 100, 113, 117, 138, 148, 148, 175, 175, 209]}}, "density_of_states": {"bin_width_cm-1": 20, "percent_of_modes": [2, 15, 23, 10, 9, 16, 4, 6, 7, 7, 0]}, "mean_frequency_cm-1": 91, "mean_frequency_by_element_cm-1": {"Y": 136, "I": 76}, "debye_temperature_of_the_mean_frequency_K": 175, "widest_gap_cm-1": 17, "branch_groups": [{"branches": 12, "range_cm-1": [0, 76], "kinetic_energy_percent": {"I": 87, "Y": 13}}, {"branches": 4, "range_cm-1": [89, 107], "kinetic_energy_percent": {"I": 99}}, {"branches": 2, "range_cm-1": [113, 118], "kinetic_energy_percent": {"I": 100}}, {"branches": 1, "range_cm-1": [135, 139], "kinetic_energy_percent": {"Y": 65, "I": 35}}, {"branches": 5, "range_cm-1": [148, 209], "kinetic_energy_percent": {"Y": 74, "I": 26}}], "zero_point_energy_meV_per_atom": 17.0, "vibrational_free_energy_meV_per_atom": {"50 K": 14, "100 K": 5, "200 K": -30, "298 K": -76, "600 K": -264, "1000 K": -572}, "vibrational_entropy_J_per_K_mol_atoms": {"50 K": 12.1, "100 K": 24.8, "200 K": 40.6, "298 K": 50.2, "600 K": 67.5, "1000 K": 80.2}, "isochoric_heat_capacity_J_per_K_mol_atoms": {"50 K": 15.0, "100 K": 21.1, "200 K": 23.8, "298 K": 24.4, "600 K": 24.8, "1000 K": 24.9}, "isochoric_specific_heat_at_298_K_J_per_g_K": 0.208, "mean_on_site_force_constant_N_per_m": {"Y": 114, "I": 56}, "rms_displacement_along_one_axis_at_298_K_Å": {"Y": 0.145, "I": 0.165}, "rms_displacement_along_one_axis_at_0_K_Å": {"Y": 0.046, "I": 0.049}, "rms_displacement_by_axis_at_298_K_Å": {"Y": {"c": 0.157, "perpendicular to c": 0.139}, "I": {"c": 0.163, "perpendicular to c": 0.166}}}, "measured": ["Measured: heat capacity 96 J/(mol K) (298 K).", "Measured: standard entropy 207.1 J/(mol K) (298 K)."], "structure": {"cell": {"a": 7.493, "c": 20.812}, "sites": [["Y", "6c", 0, 0, 0.1663], ["I", "18f", 0.0009, 0.3423, 0.4158]], "relaxed_in": "r²SCAN+rVV10", "starting_structure": "a measured one from the Crystallography Open Database"}, "ground_state": {"method": "r²SCAN+rVV10", "program": "dft", "energy_above_hull_meV_per_atom": 0, "magnetic_order": "none"}, "notes_on_the_results": {"notes": ["The zone's boundary is listed only where a wave doubles the cell. The softest mode there has 80% of its kinetic energy on I and 20% on Y, and moves the atoms mostly perpendicular to c."]}, "run_times": {"this_property": ["r²SCAN+rVV10 single point, 11 runs (8 atoms, 4×4×4 k-mesh): 12 to 32 s each on 4 vCPUs (AMD EPYC), summing to 4.7 min.", "r²SCAN+rVV10 single point, 29 runs (16 atoms, 32 k-points): 11 to 22 s each on 16 vCPUs (AMD EPYC), summing to 7.9 min.", "r²SCAN DFPT permittivity and Born charges with their ground state (8 atoms, 3×3×3 k-mesh, further k-points of its own for the field's response): 13 s on 16 vCPUs (AMD EPYC).", "phonopy, phonon spectrum and thermal properties from given force constants (8 atoms): 3 s on 4 vCPUs (AMD EPYC).", "phonopy, phonon density of states from given force constants (8 atoms): 2 s on 4 vCPUs (AMD EPYC).", "phonopy, phonon dispersion from given force constants (8 atoms): 2 s on 4 vCPUs (AMD EPYC).", "Together these used 2.5 vCPU-hours."]}}